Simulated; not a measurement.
{"formula": "Ta2Cu", "space_group": "I4/mmm", "property": "plasma frequency and Fermi velocity", "method": {"name": "r²SCAN", "program": "The DFT code and BoltzTraP2 26.3.1", "known_error": "In our tests on 28 metals, its plasma frequencies missed the measured ones by 13% in the median and were mostly too high, most of all in the magnets Fe and FeSn, at 1.7 and 2.6 times the measured."}, "notes": ["BoltzTraP2 interpolated the bands from 387 irreducible k-points. The sums over the Fermi surface are at 300 K, without spin–orbit coupling. The plasma frequency is Drude's, unscreened. All electrons are taken to have one mean free path λ, which isn't calculated. Correlations that make electrons heavier are left out."], "caution": "The crystal's structure or ground state is in some doubt; see the notes after the results.", "structure": {"cell": {"a": 2.769, "c": 12.478}, "sites": [["Ta", "4e", 0, 0, 0.3426], ["Cu", "2a", 0, 0, 0]], "relaxed_in": "r²SCAN", "starting_structure": "a calculated one from the Alexandria database"}, "values": {"plasma_frequency_eV": 6.22, "rms_fermi_velocity_1e5_m_per_s": 5.75, "resistivity_times_mean_free_path_1e-16_ohm_m2": 7.81, "lowest_plasma_frequency_eV": 4.59, "highest_plasma_frequency_eV": 6.89, "resistivity_times_mean_free_path_along_best_axis_1e-16_ohm_m2": 6.28, "resistivity_times_mean_free_path_along_worst_axis_1e-16_ohm_m2": 15.3}, "ground_state": {"method": "r²SCAN", "program": "dft", "energy_above_hull_meV_per_atom": 79, "magnetic_order": "none"}, "notes_on_the_results": {"notes": ["The plasma frequency is 6.89 eV in the ab plane and 4.59 along c, with a root mean square of 6.22. On their own k-mesh, these sums have 0.71 states per eV and atom at the Fermi level.", "The resistivity times λ is 6.28 × 10⁻¹⁶ Ω m² in the ab plane and 15.3 along c, with a harmonic mean of 7.81.", "The remaining notes are on the crystal's structure and ground state.", "Another structure of this formula, one built by analogy with a form of Ta₂Au, in space group P4_2/mnm, lies 26 meV per atom below the crystal."]}, "run_times": {"this_property": ["r²SCAN single point with band energies, 3 runs (3 atoms, 1,125 k-points): from 8 s (bands at 157 k-points) to 11 s (bands at 320 k-points) on 4 vCPUs (Intel Xeon), summing to 27 s.", "BoltzTraP2, band interpolation and Boltzmann transport, 2 runs (3 atoms, 3 bands): 12 s (157 irreducible k-points) and 14 s (387 irreducible k-points) on 4 vCPUs (AMD EPYC).", "Together these used 3.5 vCPU-minutes."]}}